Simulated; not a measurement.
{"formula": "TmNi4Cd", "space_group": "F-43m", "property": "surface energy and work function", "of": {"face": "(1 0 0)", "termination": "half a plane of Cd, with 2 Ni at 0.87 Å beneath it as cut"}, "method": {"name": "r²SCAN on a slab", "program": "our DFT code", "known_error": "In our r²SCAN tests, work functions were 0.2 eV too low on average and up to 0.7 (37 faces of 16 crystals), and five elements' mean surface energies within 21% of measurement; compounds' are untested."}, "notes": ["The slab has no spin, so any moment that Ni would take up at the face is left out.", "The surface stress is rough: in our test on one face of a metal, it went from 0.8 to 1.9 N/m with the mesh and the thickness.", "The cut leaves half of one plane on each side, and a face that ends in a whole plane can have very different values.", "The cut breaks 25.1 Ni–Cd (2.86 Å), 16.7 Ni–Ni (2.46 Å), 16.7 Tm–Ni (2.87 Å) and 8.4 Tm–Cd (2.99 Å) bonds per nm², for the two new faces together.", "The slab is bare and stoichiometric. A learned potential (PET-OMat) chose its cut and starting positions, from which r²SCAN relaxed it. A reconstruction may have been missed, and no other thickness was tried.", "The remaining notes are on the crystal's structure and ground state.", "Tm is calculated as trivalent, with its 4f electrons held in the core, so their moment and levels are left out. Its PAW file is pslibrary's, regenerated with an added f projector that was set by agreement with VASP."], "caution": "The crystal's structure or ground state is in some doubt; see the notes after the results.", "structure": {"cell": {"a": 6.914}, "sites": [["Tm", "4a", 0, 0, 0], ["Ni", "16e", 0.6241, 0.6241, 0.6241], ["Cd", "4c", 0.25, 0.25, 0.25]], "relaxed_in": "r²SCAN", "starting_structure": "a calculated one from the Materials Project", "slab": {"atoms": 36, "thickness_A": 10.4, "surface_cell": {"a": 6.91, "b": 6.91, "gamma": 90.0}}}, "values": {"surface_energy_J_per_m2": 1.98, "work_function_eV": 4.36, "tensile_surface_stress_averaged_over_directions_N_per_m": 1.5, "outer_atoms_move_out_from_slab_middle_A": {"Cd": -0.06}}, "ground_state": {"method": "r²SCAN", "program": "our DFT code", "energy_above_hull_meV_per_atom": 0, "magnetic_order_without_4f_moments": "none", "kind_of_order_is_decided_in_this_method": false}, "notes_on_the_results": {"notes": ["Another cut of this face gives 2.05 J/m², as the mean of its two sides.", "Another cut of this face gives 1.98 J/m².", "The remaining notes are on the crystal's structure and ground state.", "A rougher run with a net moment of 1 μB held in the primitive cell lay 6.0 meV per atom lower, so a state with moments probably lies lower."]}, "run_times": {"this_property": ["The learned potential PET-OMat, first guess at the structure, which DFT may not use (6 atoms): 11 s on 4 vCPUs (AMD EPYC).", "The learned potential PET-OMat, screening and relaxations of candidate slabs, 3 runs (at most 96 atoms): from 35 s (1 face) to 2.9 min (7 faces) on 16 vCPUs (AMD EPYC), summing to 4.2 min.", "Our DFT code, r²SCAN relaxation in a fixed cell, 7 runs (cell with vacuum, 4 steps): from 17 s (18 atoms, 64 k-points) to 1.9 min (36 atoms, 40 k-points) on 16 vCPUs (AMD EPYC), summing to 7.0 min.", "Our DFT code, r²SCAN single point, 9 runs: from 23 s (18 atoms, 144 k-points, cell with vacuum) to 2.1 min (36 atoms, 84 k-points, cell with vacuum) on 16 vCPUs (AMD EPYC), summing to 11 min.", "Our DFT code, r²SCAN single point, 3 runs (6 atoms): from 96 s (2,448 k-points) to 2.0 min (2,592 k-points) on 4 vCPUs (AMD EPYC), summing to 5.4 min.", "Together these used 6.3 vCPU-hours.", "These runs were for 7 cuts of its faces together."]}}